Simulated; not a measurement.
{"formula": "MgTeF6", "space_group": "R-3", "property": "Bader charges", "method": {"name": "r²SCAN, with Bader's analysis of the density", "program": "our DFT code", "known_error": "In our tests on over 100 crystals, our DFT code's and VASP's mean charges of an element differed by 0.01 e in the median, and by about 0.3 e at most, in perchlorates, where our DFT code's match a calculation with all the electrons."}, "notes": ["A Bader charge is not an oxidation state: in a salt it's usually smaller, and in an alloy it also counts how the atoms share the space.", "Our own script averages the atoms' charges, and gives any maximum of the density on a bond between two like atoms of a non-metal or metalloid to those atoms.", "The values leave out spin–orbit coupling.", "The remaining notes are on the crystal's structure and ground state.", "The gap of a halide in r²SCAN is typically 25 to 35% too narrow, by our tests.", "With spin–orbit coupling a gap in r²SCAN is usually too narrow, so it needn't be nearer the real one than the gap without."], "values": {"mean_charges_e": {"Mg": 1.8, "Te": 2.82, "F": -0.77}, "mean_basin_volumes_Å3": {"Mg": 4.5, "Te": 13.0, "F": 16.0}}, "structure": {"cell": {"a": 5.287, "c": 14.192}, "sites": [["Mg", "3a", 0, 0, 0], ["Te", "3b", 0, 0, 0.5], ["F", "18f", 0.0094, 0.3838, 0.7482]], "relaxed_in": "r²SCAN", "starting_structure": "a calculated one, made by putting other elements into a structure from the Materials Project or the Crystallography Open Database and relaxing it with the learned potential PET-OMat"}, "ground_state": {"method": "r²SCAN", "program": "our DFT code", "energy_above_hull_meV_per_atom": 101, "magnetic_order": "none"}, "run_times": {"this_property": ["Our DFT code, r²SCAN single point with Bader charges (8 atoms, 7×7×7 k-mesh): 8 s on 4 vCPUs (AMD EPYC)."]}}